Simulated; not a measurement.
{"series": "Responses to fields and strains: ZrO2 with 2 N on anion sites and 1 anion vacancy, in a cell of 32 formula units, as a (111) film", "what_changes": "the strain", "about": "These values are gathered from the members' own records, and the series may have further members that aren't given here. A pair of members is compared in the methods that have both. The methods disagree on it if two put it in opposite orders, each by more than any stated margin, and it's otherwise too close to tell if one is within that margin. Signs are counted likewise. A percentage is null where the mean size is within the margin. Agreement between methods doesn't show that they're right.", "quantities": [{"quantity": "the polar phase's static permittivity normal to the film", "methods_and_checks": ["DFT, for one domain at 0 K, from structures that the learned potential PET-MAD proposed. Each functional has its own relaxations. Against measurements, the static permittivity of stress-free cells in r²SCAN+rVV10 had errors of −31 to +145% (8 values) in HfO2 and its alloys and −11 to +27% (6 values) in ZrO2 and its alloys."], "members": [{"member": "-2%", "r²SCAN+rVV10": 25.8, "r²SCAN": 26.6, "PBEsol": 27.1, "LDA": 25.3}, {"member": "0%", "r²SCAN+rVV10": 25.5, "r²SCAN": 26.3, "PBEsol": 26.8, "LDA": 25.0}, {"member": "2%", "r²SCAN+rVV10": 27.1, "r²SCAN": 27.9, "PBEsol": 28.3, "LDA": 26.7}], "agreement": {"margin": 0.3, "all methods": {"on_each_member's_sign": {"agree": 3, "disagree": 0}, "on_each_pair's_order": {"agree": 2, "disagree": 0, "too_close_to_tell": 1}}, "r²SCAN against r²SCAN+rVV10": {"on_each_member's_sign": {"agree": 3, "disagree": 0}, "on_each_pair's_order": {"agree": 2, "disagree": 0, "too_close_to_tell": 1}, "mean_difference": 0.8, "mean_absolute_difference_as_percent_of_the_mean_size": 3.1, "mean_absolute_difference_in_changes_between_members_as_percent_of_their_mean_size": 0.0}, "PBEsol against r²SCAN+rVV10": {"on_each_member's_sign": {"agree": 3, "disagree": 0}, "on_each_pair's_order": {"agree": 2, "disagree": 0, "too_close_to_tell": 1}, "mean_difference": 1.27, "mean_absolute_difference_as_percent_of_the_mean_size": 4.8, "mean_absolute_difference_in_changes_between_members_as_percent_of_their_mean_size": 6.3}, "LDA against r²SCAN+rVV10": {"on_each_member's_sign": {"agree": 3, "disagree": 0}, "on_each_pair's_order": {"agree": 2, "disagree": 0, "too_close_to_tell": 1}, "mean_difference": -0.467, "mean_absolute_difference_as_percent_of_the_mean_size": 1.8, "mean_absolute_difference_in_changes_between_members_as_percent_of_their_mean_size": 6.2}}}, {"quantity": "the polar phase's e33, in C/m²", "methods_and_checks": ["DFT, for one domain at 0 K, from structures that the learned potential PET-MAD proposed. Each functional has its own relaxations. Signs are for an axis along the polarisation, as counted from the fluorite structure. This quantity wasn't checked against measurements in HfO2 or ZrO2."], "members": [{"member": "-2%", "r²SCAN+rVV10": -1.67, "r²SCAN": -1.43, "PBEsol": -1.57, "LDA": -1.84}, {"member": "0%", "r²SCAN+rVV10": -1.3, "r²SCAN": -1.13, "PBEsol": -1.23, "LDA": -1.43}, {"member": "2%", "r²SCAN+rVV10": -1.19, "r²SCAN": -1.12, "PBEsol": -1.14, "LDA": -1.23}], "agreement": {"margin": 0.015, "all methods": {"on_each_member's_sign": {"agree": 3, "disagree": 0}, "on_each_pair's_order": {"agree": 2, "disagree": 0, "too_close_to_tell": 1}}, "r²SCAN against r²SCAN+rVV10": {"on_each_member's_sign": {"agree": 3, "disagree": 0}, "on_each_pair's_order": {"agree": 2, "disagree": 0, "too_close_to_tell": 1}, "mean_difference": 0.16, "mean_absolute_difference_as_percent_of_the_mean_size": 11.5, "mean_absolute_difference_in_changes_between_members_as_percent_of_their_mean_size": 35.4}, "PBEsol against r²SCAN+rVV10": {"on_each_member's_sign": {"agree": 3, "disagree": 0}, "on_each_pair's_order": {"agree": 3, "disagree": 0}, "mean_difference": 0.0733, "mean_absolute_difference_as_percent_of_the_mean_size": 5.3, "mean_absolute_difference_in_changes_between_members_as_percent_of_their_mean_size": 10.4}, "LDA against r²SCAN+rVV10": {"on_each_member's_sign": {"agree": 3, "disagree": 0}, "on_each_pair's_order": {"agree": 3, "disagree": 0}, "mean_difference": -0.113, "mean_absolute_difference_as_percent_of_the_mean_size": 8.2, "mean_absolute_difference_in_changes_between_members_as_percent_of_their_mean_size": 27.1}}}, {"quantity": "the polar phase's d33 with its plane clamped, in pm/V", "methods_and_checks": ["DFT, for one domain at 0 K, from structures that the learned potential PET-MAD proposed. Each functional has its own relaxations. Signs are for an axis along the polarisation, as counted from the fluorite structure. This quantity wasn't checked against measurements in HfO2 or ZrO2."], "members": [{"member": "-2%", "r²SCAN+rVV10": -3.36, "r²SCAN": -3.58, "PBEsol": -3.2, "LDA": -2.92}, {"member": "0%", "r²SCAN+rVV10": -1.79, "r²SCAN": -1.98, "PBEsol": -1.63, "LDA": -1.29}, {"member": "2%", "r²SCAN+rVV10": 0.22, "r²SCAN": 0.02, "PBEsol": 0.37, "LDA": 0.99}], "agreement": {"margin": 0.05, "all methods": {"on_each_member's_sign": {"agree": 2, "disagree": 0, "too_close_to_tell": 1}, "on_each_pair's_order": {"agree": 3, "disagree": 0}}, "r²SCAN against r²SCAN+rVV10": {"on_each_member's_sign": {"agree": 2, "disagree": 0, "too_close_to_tell": 1}, "on_each_pair's_order": {"agree": 3, "disagree": 0}, "mean_difference": -0.203, "mean_absolute_difference_as_percent_of_the_mean_size": 11.4, "mean_absolute_difference_in_changes_between_members_as_percent_of_their_mean_size": 0.8}, "PBEsol against r²SCAN+rVV10": {"on_each_member's_sign": {"agree": 3, "disagree": 0}, "on_each_pair's_order": {"agree": 3, "disagree": 0}, "mean_difference": 0.157, "mean_absolute_difference_as_percent_of_the_mean_size": 8.8, "mean_absolute_difference_in_changes_between_members_as_percent_of_their_mean_size": 0.3}, "LDA against r²SCAN+rVV10": {"on_each_member's_sign": {"agree": 3, "disagree": 0}, "on_each_pair's_order": {"agree": 3, "disagree": 0}, "mean_difference": 0.57, "mean_absolute_difference_as_percent_of_the_mean_size": 31.8, "mean_absolute_difference_in_changes_between_members_as_percent_of_their_mean_size": 9.2}}}, {"quantity": "the tetragonal phase's static permittivity normal to the film, with its fourfold axis at about 55° to the film's normal", "methods_and_checks": ["DFT, for one domain at 0 K, from structures that the learned potential PET-MAD proposed. Each functional has its own relaxations. Against measurements, the static permittivity of stress-free cells in r²SCAN+rVV10 had errors of −31 to +145% (8 values) in HfO2 and its alloys and −11 to +27% (6 values) in ZrO2 and its alloys."], "members": [{"member": "-2%", "note": "In r²SCAN and PBEsol the tetragonal cell has distorted with the cell's own period, and only 79% of the Hf and Zr that could have eight bonds keep them. That can halve its permittivity. The other methods are in a less distorted form.", "r²SCAN+rVV10": 68.2, "r²SCAN": 94.6, "PBEsol": 62.7, "LDA": 48.5}, {"member": "0%", "r²SCAN+rVV10": 43.1, "r²SCAN": 48.7, "PBEsol": 45.4, "LDA": 37.4}, {"member": "2%", "note": "In every method the tetragonal cell has distorted with the cell's own period, and only 36 to 61% of the Hf and Zr that could have eight bonds keep them. That can halve its permittivity.", "r²SCAN+rVV10": 30.0, "r²SCAN": 29.1, "PBEsol": 31.1, "LDA": 27.7}], "agreement": {"margin": 0.5, "all methods": {"on_each_member's_sign": {"agree": 3, "disagree": 0}, "on_each_pair's_order": {"agree": 3, "disagree": 0}}, "r²SCAN against r²SCAN+rVV10": {"on_each_member's_sign": {"agree": 3, "disagree": 0}, "on_each_pair's_order": {"agree": 3, "disagree": 0}, "mean_difference": 10.4, "mean_absolute_difference_as_percent_of_the_mean_size": 23.3, "mean_absolute_difference_in_changes_between_members_as_percent_of_their_mean_size": 71.5}, "PBEsol against r²SCAN+rVV10": {"on_each_member's_sign": {"agree": 3, "disagree": 0}, "on_each_pair's_order": {"agree": 3, "disagree": 0}, "mean_difference": -0.7, "mean_absolute_difference_as_percent_of_the_mean_size": 6.3, "mean_absolute_difference_in_changes_between_members_as_percent_of_their_mean_size": 20.4}, "LDA against r²SCAN+rVV10": {"on_each_member's_sign": {"agree": 3, "disagree": 0}, "on_each_pair's_order": {"agree": 3, "disagree": 0}, "mean_difference": -9.23, "mean_absolute_difference_as_percent_of_the_mean_size": 19.6, "mean_absolute_difference_in_changes_between_members_as_percent_of_their_mean_size": 45.5}}}, {"quantity": "the monoclinic phase's static permittivity normal to the film, with its long axis (when stress-free) at about 55° to the film's normal, its twofold axis at about 55° to the film's normal and the normal within its acute angle", "methods_and_checks": ["DFT, for one domain at 0 K, from structures that the learned potential PET-MAD proposed. Each functional has its own relaxations. Against measurements, the static permittivity of stress-free cells in r²SCAN+rVV10 had errors of −31 to +145% (8 values) in HfO2 and its alloys and −11 to +27% (6 values) in ZrO2 and its alloys."], "members": [{"member": "-2%", "note": "In every method the monoclinic cell lies 37 to 44% of the way from the pure phase to the tetragonal phase, so its permittivity can be far from an undistorted one's.", "r²SCAN+rVV10": 23.4, "r²SCAN": 23.2, "PBEsol": 23.9}, {"member": "0%", "note": "In every method the monoclinic cell lies 32 to 38% of the way from the pure phase to the tetragonal phase, so its permittivity can be far from an undistorted one's.", "r²SCAN+rVV10": 25.4, "r²SCAN": 24.9, "PBEsol": 25.2}], "agreement": {"margin": 0.2, "all methods": {"on_each_member's_sign": {"agree": 2, "disagree": 0}, "on_each_pair's_order": {"agree": 1, "disagree": 0}}, "r²SCAN against r²SCAN+rVV10": {"on_each_member's_sign": {"agree": 2, "disagree": 0}, "on_each_pair's_order": {"agree": 1, "disagree": 0}, "mean_difference": -0.35, "mean_absolute_difference_as_percent_of_the_mean_size": 1.4, "mean_absolute_difference_in_changes_between_members_as_percent_of_their_mean_size": 15.0}, "PBEsol against r²SCAN+rVV10": {"on_each_member's_sign": {"agree": 2, "disagree": 0}, "on_each_pair's_order": {"agree": 1, "disagree": 0}, "mean_difference": 0.15, "mean_absolute_difference_as_percent_of_the_mean_size": 1.4, "mean_absolute_difference_in_changes_between_members_as_percent_of_their_mean_size": 35.0}}}]}